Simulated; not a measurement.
{"material": "amorphous SiO₂/largely crystalline HfO₂ with an oxide layer of 50% C and 50% Ca", "family": "dipole layers between amorphous silica and largely crystalline hafnia", "design": {"dopant": "C", "codopant": "Ca", "share": 50}, "added_cations_1e14_per_cm2": {"C": 3.63, "Ca": 3.63}, "method": "Learned potentials made this structure. NEP89 quenched the two films, and PET-MAD relaxed them, and then, with every mass set to 25 u, melted the middle of the stack at 5000 K, held it at 3200 K for 4.5 ps, cooled it to 1400 K in 9 ps and then to 100 K, and relaxed it. r²SCAN at 500 eV (PAW, Γ point, dipole correction) then relaxed it for up to 12 steps, towards 0.12 eV/Å. Atoms tagged 0 stayed where the potentials put them, and those tagged 2 moved as one body. The undoped stacks' and crystalline oxides' values were calculated beforehand in the DFT code, with the same PAW files. A threshold shift is the vacuum step of a blank, which is the same stack with a layer of HfO₂, less this stack's. In trials with C alone, no chain of bonds joined the silica to the hafnia in 12 of 16 cells. The shift of such a cell is that of two separate faces with the oxide between them, and not of a bonded gate stack. About half of the carbon was free CO₂.", "check_against_measurements": "This method missed its check: for six elements, differences between mean shifts were 0.32 V off, where 0.25 was allowed and predicting no change gives 0.44. That supports a large change's direction, and not its size. The other quantities are unchecked. No measured shift was compared for C. No measured shift was compared for Ca.", "limits": "There is no silicon channel, gate metal or fixed charge, and the layer was put at the interface by hand. The potentials have no explicit long-range electrostatics. PET-MAD's energies favour large dipoles more than r²SCAN's do, so it probably exaggerates differences between layers. The slab's free faces can set its gap. The melt's height is fixed by an assumed volume for each oxide, which the added thickness mostly repeats.", "note": "This is one small glass. Its step scatters from glass to glass by 0.6 to 1.2 V, depending on the layer, so only the mean of many is a prediction. A state's shares are as the DFT code divides it among the atoms, and another division would give other shares.", "zero_of_the_shifts": "The blank only adds HfO₂ to HfO₂, which should shift nothing, yet its vacuum step lies 0.26 ± 0.05 V from that of the stack with no layer, for an unknown cause. So the zero of these shifts is unsure by about that much, and those from the blank were mostly more negative than the measured ones.", "threshold_shift_of_all_cells_V": {"mean": -0.777, "standard_error": 0.092, "cells": 124, "mean_from_the_stack_with_no_layer": -0.517}, "r2SCAN": {"vacuum_step_hafnia_less_silica_eV": -0.809, "slab_gap_eV": 4.032, "highest_filled_state_shares": {"Si": 0.0, "O": 0.92, "Hf": 0.06, "C": 0.0, "Ca": 0.02}, "lowest_empty_state_shares": {"Si": 0.0, "O": 0.43, "Hf": 0.57, "C": 0.0, "Ca": 0.0}, "threshold_shift_V": -0.731, "largest_force_left_eV_per_angstrom": 1.891, "dopants": {"C": {"effective_coordination_number": 2.49, "oxygen_bond_angstrom": 1.231, "share_of_its_oxygens_on_Si": 0.0, "share_of_its_oxygens_on_Hf": 0.3}, "Ca": {"effective_coordination_number": 5.02, "oxygen_bond_angstrom": 2.376, "share_of_its_oxygens_on_Si": 0.39, "share_of_its_oxygens_on_Hf": 0.44}}, "Si_O_Si_bridges": 45, "oxygens_on_one_Si": 6, "O_O_bonds": 0}, "structure_from_the_learned_potentials": {"cell_angstrom": [10.5, 10.5, 30.0], "elements": "Si O Si O O O O Si Si Si O Si Si O O O O O Si O O O Si Si O O Si O O Si Si O Si O O O O O Si O O Si O O O O O Si Si O O O O Si Si O O O O O O Si Si O O O O Si O Si O O O Hf Hf O Hf Hf O Hf Hf O O O O O O O O O Hf Hf Hf O O O O O O O Hf Hf Hf Hf O O O O Hf O O O Hf O O Hf O O O O O Hf O O O O O Hf O O O O Hf O Hf Hf Hf Hf O O O O O Hf O C O O O C O O Ca O Ca C Ca O Ca O O C O O", "tags": "11111001000011011001110101010110000100111000010100101100000111001011101122211121121121111122211112121112121211111212221211212212111211111211122111111111111111111111", "positions_angstrom": [[7.359, 6.958, 9.968], [8.794, 8.579, 16.384], [1.683, 4.398, 10.74], [4.277, 7.205, 9.804], [7.275, 0.478, 10.008], [4.228, 0.771, 6.153], [3.615, 0.023, 8.508], [9.906, 5.961, 10.123], [8.544, 1.323, 6.269], [1.654, 8.799, 6.773], [7.317, 7.693, 6.25], [6.32, 3.353, 6.305], [7.648, 4.354, 11.174], [8.801, 1.978, 11.568], [10.498, 6.438, 8.694], [6.781, 5.781, 10.94], [7.606, 4.259, 12.741], [3.289, 8.769, 6.604], [4.272, 9.977, 7.123], [6.537, 8.301, 10.233], [0.656, 0.759, 12.35], [8.977, 7.137, 18.641], [1.027, 1.058, 5.984], [5.675, 3.053, 9.306], [3.034, 5.487, 8.17], [4.707, 1.928, 10.02], [7.544, 6.204, 6.893], [8.904, 7.195, 10.477], [8.376, 9.32, 8.133], [4.665, 0.838, 11.242], [7.475, 0.958, 11.563], [3.107, 3.1, 7.279], [0.102, 6.146, 7.114], [7.594, 2.522, 5.72], [7.888, 10.376, 5.853], [8.491, 10.296, 12.308], [9.104, 5.886, 6.586], [1.35, 9.315, 8.315], [1.91, 1.551, 11.627], [9.843, 0.092, 10.04], [8.989, 4.624, 10.239], [2.081, 4.222, 7.814], [1.308, 1.248, 7.59], [0.946, 4.78, 6.807], [2.177, 1.953, 5.206], [1.593, 3.127, 11.75], [8.712, 1.345, 7.913], [5.033, 8.211, 10.919], [7.343, 9.203, 6.853], [6.665, 4.953, 6.312], [6.002, 1.087, 12.193], [1.139, 9.95, 5.726], [4.506, 9.782, 10.875], [3.936, 5.654, 9.516], [8.544, 0.18, 9.037], [5.803, 9.532, 7.245], [6.145, 2.661, 7.783], [0.892, 7.412, 6.465], [7.179, 6.339, 8.472], [6.896, 3.148, 10.36], [1.404, 3.799, 9.246], [9.739, 0.616, 11.587], [2.012, 0.276, 8.701], [4.918, 3.121, 5.468], [3.395, 1.272, 12.234], [10.025, 1.533, 5.624], [1.886, 0.952, 10.141], [9.07, 7.116, 16.95], [5.08, 4.544, 9.231], [3.613, 2.255, 5.979], [3.15, 5.05, 10.822], [10.452, 6.327, 16.773], [2.07, 9.608, 22.945], [9.076, 7.937, 24.075], [0.337, 5.5, 22.467], [0.307, 6.199, 20.461], [9.098, 2.632, 21.866], [9.219, 2.537, 17.983], [9.086, 4.511, 22.972], [3.791, 5.46, 18.428], [5.559, 7.88, 20.345], [7.327, 6.692, 24.203], [3.901, 3.622, 17.175], [5.454, 1.764, 19.952], [5.574, 1.545, 23.649], [3.858, 1.162, 17.906], [7.266, 8.9, 20.83], [0.35, 3.599, 17.411], [0.564, 9.041, 14.275], [2.029, 1.69, 19.799], [3.817, 0.209, 23.482], [7.318, 0.209, 23.494], [5.574, 7.945, 24.069], [3.828, 8.84, 20.683], [3.831, 3.574, 21.442], [2.198, 2.096, 15.708], [2.052, 9.677, 19.166], [3.829, 9.131, 24.785], [9.005, 9.842, 19.294], [9.077, 1.541, 23.665], [0.366, 0.252, 19.716], [2.105, 2.476, 17.568], [3.741, 0.229, 19.718], [3.837, 5.504, 22.465], [3.911, 6.202, 20.442], [2.076, 1.545, 23.647], [7.327, 6.303, 20.541], [2.065, 7.038, 22.268], [7.27, 5.61, 18.642], [3.752, 1.002, 21.648], [7.313, 1.621, 18.198], [5.649, 9.764, 19.063], [2.078, 2.583, 21.803], [5.587, 4.517, 22.962], [7.354, 1.082, 21.664], [0.316, 0.207, 23.492], [5.567, 7.037, 22.263], [3.826, 6.69, 24.206], [8.901, 4.414, 18.738], [0.322, 9.127, 24.794], [6.175, 2.244, 15.959], [7.285, 0.309, 19.793], [7.316, 9.13, 24.794], [2.104, 6.799, 18.568], [2.086, 4.515, 22.964], [0.327, 6.686, 24.212], [7.333, 3.601, 21.423], [7.342, 5.501, 22.465], [0.339, 3.592, 21.434], [0.171, 1.034, 17.751], [7.186, 0.256, 15.654], [5.576, 9.61, 22.933], [5.414, 2.451, 18.003], [0.335, 8.859, 20.737], [0.473, 5.381, 18.51], [9.045, 7.999, 20.445], [5.575, 2.639, 21.875], [2.073, 7.94, 24.074], [5.714, 4.354, 18.72], [7.692, 6.243, 16.746], [0.341, 1.015, 21.663], [9.079, 7.034, 22.267], [9.07, 9.604, 22.948], [2.065, 7.821, 20.279], [5.442, 7.218, 15.291], [9.874, 5.393, 14.08], [0.65, 5.603, 11.108], [8.439, 2.054, 15.972], [1.17, 8.323, 12.157], [0.873, 8.678, 13.209], [3.867, 6.276, 16.538], [2.198, 4.309, 18.855], [6.363, 6.128, 13.302], [0.105, 4.506, 14.158], [9.747, 10.462, 15.83], [7.252, 1.494, 15.85], [3.981, 2.997, 14.919], [9.251, 1.864, 19.898], [6.416, 8.586, 16.795], [9.173, 6.324, 14.006], [5.671, 7.031, 18.524], [4.667, 6.228, 15.525], [4.693, 5.203, 14.748], [5.046, 7.618, 12.366]]}, "structure_after_r2SCAN": {"cell_angstrom": [10.5, 10.5, 30.0], "elements": "Si O Si O O O O Si Si Si O Si Si O O O O O Si O O O Si Si O O Si O O Si Si O Si O O O O O Si O O Si O O O O O Si Si O O O O Si Si O O O O O O Si Si O O O O Si O Si O O O Hf Hf O Hf Hf O Hf Hf O O O O O O O O O Hf Hf Hf O O O O O O O Hf Hf Hf Hf O O O O Hf O O O Hf O O Hf O O O O O Hf O O O O O Hf O O O O Hf O Hf Hf Hf Hf O O O O O Hf O C O O O C O O Ca O Ca C Ca O Ca O O C O O", "tags": "11111001000011011001110101010110000100111000010100101100000111001011101122211121121121111122211112121112121211111212221211212212111211111211122111111111111111111111", "positions_angstrom": [[7.356, 6.96, 9.972], [7.743, 8.058, 15.506], [1.685, 4.384, 10.736], [4.265, 7.202, 9.846], [7.284, 0.477, 10.023], [4.228, 0.771, 6.153], [3.615, 0.023, 8.508], [9.902, 5.967, 10.125], [8.544, 1.323, 6.269], [1.654, 8.799, 6.773], [7.317, 7.693, 6.25], [6.32, 3.353, 6.305], [7.628, 4.369, 11.18], [8.848, 1.992, 11.51], [10.498, 6.438, 8.694], [6.775, 5.79, 10.945], [7.557, 4.206, 12.734], [3.289, 8.769, 6.604], [4.272, 9.977, 7.123], [6.532, 8.314, 10.16], [0.663, 0.689, 12.312], [7.747, 6.749, 17.829], [1.027, 1.058, 5.984], [5.674, 3.063, 9.303], [3.034, 5.487, 8.17], [4.698, 1.941, 10.014], [7.544, 6.204, 6.893], [8.904, 7.206, 10.459], [8.376, 9.32, 8.133], [4.672, 0.847, 11.234], [7.472, 1.051, 11.548], [3.107, 3.1, 7.279], [0.102, 6.146, 7.114], [7.594, 2.522, 5.72], [7.888, 10.376, 5.853], [8.464, 10.381, 12.417], [9.104, 5.886, 6.586], [1.35, 9.315, 8.315], [1.879, 1.516, 11.606], [9.814, 0.02, 10.067], [8.984, 4.633, 10.263], [2.081, 4.222, 7.814], [1.308, 1.248, 7.59], [0.946, 4.78, 6.807], [2.177, 1.953, 5.206], [1.605, 3.107, 11.762], [8.712, 1.345, 7.913], [5.069, 8.219, 10.927], [7.343, 9.203, 6.853], [6.665, 4.953, 6.312], [5.999, 1.15, 12.172], [1.139, 9.95, 5.726], [4.521, 9.791, 10.884], [3.937, 5.657, 9.522], [8.544, 0.18, 9.037], [5.803, 9.532, 7.245], [6.145, 2.661, 7.783], [0.892, 7.412, 6.465], [7.179, 6.339, 8.472], [6.903, 3.143, 10.35], [1.405, 3.784, 9.244], [9.732, 0.604, 11.596], [2.012, 0.276, 8.701], [4.918, 3.121, 5.468], [3.374, 1.263, 12.214], [10.025, 1.533, 5.624], [1.871, 0.975, 10.114], [8.042, 6.641, 16.176], [5.086, 4.554, 9.225], [3.613, 2.255, 5.979], [3.159, 5.016, 10.814], [9.478, 5.926, 16.163], [1.092, 9.062, 22.191], [8.098, 7.39, 23.322], [-0.641, 4.954, 21.713], [-0.744, 5.68, 19.677], [8.127, 2.092, 21.121], [8.251, 2.013, 17.218], [8.107, 3.964, 22.219], [2.833, 4.94, 17.697], [4.584, 7.322, 19.592], [6.349, 6.145, 23.449], [2.963, 3.12, 16.517], [4.5, 1.212, 19.227], [4.596, 0.998, 22.896], [2.911, 0.633, 17.166], [6.278, 8.371, 20.1], [-0.609, 3.07, 16.672], [0.33, 8.895, 14.306], [1.06, 1.148, 19.053], [2.839, -0.338, 22.728], [6.34, -0.338, 22.74], [4.595, 7.398, 23.315], [2.861, 8.305, 19.931], [2.854, 3.028, 20.699], [1.338, 1.71, 14.947], [1.081, 9.145, 18.417], [2.85, 8.584, 24.032], [8.025, 9.321, 18.567], [8.099, 0.994, 22.912], [-0.612, -0.274, 18.944], [1.156, 1.963, 16.804], [2.762, -0.302, 18.97], [2.859, 4.957, 21.712], [2.959, 5.66, 19.708], [1.098, 0.998, 22.894], [6.342, 5.752, 19.77], [1.087, 6.491, 21.515], [6.291, 5.105, 17.837], [2.773, 0.459, 20.897], [6.348, 1.037, 17.441], [4.686, 9.227, 18.311], [1.1, 2.035, 21.051], [4.609, 3.971, 22.208], [6.393, 0.554, 20.929], [-0.662, -0.34, 22.739], [4.589, 6.49, 21.509], [2.848, 6.143, 23.452], [7.923, 3.916, 17.948], [-0.656, 8.58, 24.04], [5.188, 1.822, 15.254], [6.319, -0.217, 19.076], [6.338, 8.583, 24.04], [1.147, 6.263, 17.856], [1.108, 3.968, 22.21], [-0.651, 6.139, 23.458], [6.359, 3.06, 20.686], [6.364, 4.954, 21.711], [-0.634, 3.06, 20.676], [-0.82, 0.506, 16.977], [6.147, -0.185, 14.928], [4.597, 9.063, 22.18], [4.464, 1.928, 17.3], [-0.65, 8.324, 19.971], [-0.479, 4.832, 17.779], [8.05, 7.465, 19.689], [4.602, 2.102, 21.144], [1.094, 7.394, 23.32], [4.78, 3.819, 18.014], [6.76, 5.655, 15.853], [-0.644, 0.474, 20.907], [8.101, 6.487, 21.514], [8.092, 9.058, 22.194], [1.088, 7.31, 19.535], [4.355, 6.956, 14.862], [9.941, 5.325, 13.621], [0.663, 5.6, 11.09], [7.439, 1.597, 15.208], [1.667, 8.256, 12.507], [1.0, 8.578, 13.4], [2.764, 5.69, 15.765], [1.233, 3.778, 18.136], [6.148, 5.93, 13.409], [-0.018, 4.322, 13.9], [8.642, 9.974, 14.89], [6.242, 1.054, 15.12], [3.103, 2.786, 14.27], [8.272, 1.352, 19.14], [5.394, 8.355, 16.172], [9.439, 6.353, 13.326], [4.661, 6.485, 17.752], [3.734, 5.849, 14.915], [4.086, 4.884, 14.119], [5.196, 7.659, 12.376]]}, "run_times": ["melt and quench of 2 cells with the learned potential PET-MAD, 64 runs (164 atoms): 2,156 to 4,932 s each on 4 vCPUs (AMD EPYC, Intel Xeon).", "r²SCAN relaxation, 125 runs (164 atoms): 141 to 1,114 s each on 16 vCPUs (AMD EPYC, Intel Xeon).", "HSE06 single point, 4 runs (164 atoms): 451 to 696 s each on 16 vCPUs (AMD EPYC)."]}